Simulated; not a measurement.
{"formula": "Y3ScO6", "space_group": "Cmc2_1", "property": "point defect", "of": {"defect": "Zr on Y's site", "site": ["Y", "8b", 0.1998, 0.3874, 0.053]}, "method": {"name": "DD-RSH-CAM supercell at one k-point, with the atoms held where r²SCAN left them after a search in PBEsol, and corrected for its size, with a higher spin's energy counted from its closed shell's by a second code", "program": "VASP 6.6.1, with our DFT code for the band gap and the permittivities, our DFT code for the energy of a higher spin against its closed shell, and pydefect 0.10.1 for the correction", "known_error": "Seventeen donors' levels were 0.19 eV from measured ones on average, but the six deeper than 0.1 eV were 0.4 off and the worst 1.7. None of those checks against measurement had a state whose energy was counted from its closed shell's by a second code, as one is here."}, "notes": ["Charges from +1 to −1 were calculated, in a supercell of 80 atoms whose images lie 10.5 Å apart. There, at one mean-value k-point, away from Γ, VASP relaxed twelve defect structures with PBEsol, and then, with r²SCAN, the best at each charge that the defect held. A relaxation stops, often at its first step in the second functional, once it is predicted to gain under 4 meV more in the first or 8 meV in the second, and that gain is counted. One that runs out of steps may have up to 50 meV left. The size correction (after Kumagai and Oba) uses a static permittivity of 14.4 to 17.9 by axis. Of two sites it is on the one that is lowest at a charge of +1, by 0.12 eV in PBEsol. Its other charges were started only there, and on another site its levels may differ.", "VASP then ran DD-RSH-CAM on four of the defect's structures and on the perfect cell, with the atoms held. Those are the states that were stable in r²SCAN or might become so, with any other spin that lay lowest in PBEsol but that neither of the two could hold, and the hybrid hasn't tested any other charge. The valence-band top is the perfect cell's highest level, moved by r²SCAN's step from its k-point to the true top, and the gap of 6.8 eV is DD-RSH-CAM's by our DFT code. DD-RSH-CAM's share of exact exchange falls from 100% at short range to 25% at long range, which is the inverse of the crystal's electronic permittivity, and is half way between at 0.3 Å.", "Where Zr has a partly filled d or f shell, its levels are less sure, since its structures and spins come from semilocal functionals, and a hybrid too can misplace such a shell.", "The remaining notes are on the crystal's structure and ground state.", "The gap in r²SCAN is typically 20 to 30% too narrow, by our tests."], "caution": "Some of these results are doubtful; see the notes after them.", "values": {"host_band_gap_eV": 6.78, "stable_charges": [1, 0, -1], "transition_levels": [{"charges": "+1/0", "above_valence_band_eV": 5.76, "below_conduction_band_eV": 1.01}, {"charges": "0/-1", "above_valence_band_eV": 6.12, "below_conduction_band_eV": 0.65}]}, "structure": {"cell": {"a": 8.909, "b": 10.938, "c": 5.533}, "sites": [["Y", "4a", 0, 0.1028, 0], ["Y", "8b", 0.1998, 0.3874, 0.053], ["Sc", "4a", 0, 0.3388, 0.57], ["O", "4a", 0, 0.2775, 0.2254], ["O", "4a", 0, 0.4825, 0.8346], ["O", "8b", 0.1557, 0.2477, 0.7494], ["O", "8b", 0.1608, 0.0147, 0.2743]], "relaxed_in": "r²SCAN", "starting_structure": "a calculated one from the Alexandria database"}, "ground_state": {"method": "r²SCAN", "program": "our DFT code", "energy_above_hull_meV_per_atom": 66, "magnetic_order": "none"}, "notes_on_the_results": {"notes": ["As the Fermi level rises through the gap, the defect's charge goes from +1 to 0, then −1. (+1/0) lies 5.76 eV above the valence-band top and 1.01 eV below the conduction-band bottom. (0/−1) lies 6.12 eV above the valence-band top and 0.65 eV below the conduction-band bottom.", "Counting from the valence-band top, the study from r²SCAN's energies, in HSE06's gap of 5.4 eV, has (+1/0) at 4.50 eV; (0/−1) unsettled at 5.24 eV. That puts (+1/0) 0.89 eV below HSE06's conduction-band bottom. That study's energy at a charge of 0 isn't plain r²SCAN's, whose self-interaction tends to spread a carrier. The trapped electron's energy is taken from its orbital, as calculated in the same structure without that carrier.", "At a charge of +1, it has 6 O at 2.08 to 2.20 Å, where Y had 6 O at 2.23 to 2.39 Å. At a charge of 0, with one unpaired electron and 57% of the atoms' spin on one Zr, it has 6 O at 2.14 to 2.27 Å, where Y had 6 O at 2.23 to 2.39 Å. At a charge of −1, with two unpaired electrons and 37% of the atoms' spin on one Zr, it has 7 O at 2.19 to 2.57 Å, where Y had 7 O at 2.23 to 2.76 Å.", "Where a closed shell's last filled and first empty orbitals lay close in energy and were at least partly localised, our DFT code relaxed it in r²SCAN both without spin and as a triplet. For the charge of −1, where they lay 0.37 eV apart, the triplet was then relaxed in VASP too, and there it lies 0.04 eV lower than the closed shell, and so takes its place. So the spin at −1 is unsure in r²SCAN. Our DFT code then ran DD-RSH-CAM on both spins, each held at its own structure in r²SCAN. The higher spin's energy is VASP's for the closed shell plus our DFT code's difference, and its atoms' spins are our DFT code's, by Hirshfeld's partition. In DD-RSH-CAM the triplet at −1 is 0.21 eV lower than the closed shell, and takes its place. No state with opposed spins and no net moment was sought.", "With self-interaction taken out, the study in r²SCAN traps an electron 0.89 eV from the conduction-band bottom, at a charge of 0. Methods can differ by half an eV or more on such a carrier, even on one structure.", "Each charge's spin was chosen at a k-point that splits degenerate levels, and in PBEsol unless another came close there or a triplet was run as above, so a higher one may be the true one. Only the nearest neighbours are listed, so longer bonds may be left out.", "In the study in r²SCAN, the last electron at a charge of −1 is bound hardly more deeply, if at all, than one that traps itself in the perfect crystal, which gains 0.38 eV with its self-interaction avoided. So it may belong or pass to the host, and that charge may not be stable. In our tests on nine oxides of Zn, Cd or main-group metals, DD-RSH-CAM's gap was always wider than the measured one, by 0.7 eV on average. So this gap may be too wide, and levels may lie nearer one edge or both than is given.", "The remaining notes are on the crystal's structure and ground state.", "The crystal lies 66 meV per atom above another structure of this formula, one built by analogy with a form of Ho₃ScO₆, in space group R-3."]}, "run_times": {"this_property": ["Our DFT code, r²SCAN DFPT permittivity and Born charges with their ground state (20 atoms, 36 k-points, further k-points of its own for the field's response): 12 s on 16 vCPUs (AMD EPYC).", "Our DFT code, RPA@r²SCAN dielectric matrix at one q-point with its ground state (20 atoms, 2 k-points, 1,125 empty bands, 150 eV screening cutoff): 34 s on 16 vCPUs (AMD EPYC).", "Our DFT code, DD-RSH-CAM single point (20 atoms, 36 k-points): 89 s on 16 vCPUs (AMD EPYC).", "Our DFT code, DD-RSH-CAM's screened stand-in single point with band energies (20 atoms, 36 k-points, bands at 3 k-points): 1.9 min on 16 vCPUs (AMD EPYC).", "Our DFT code, r²SCAN single point (20 atoms, 36 k-points): 12 s on 4 vCPUs (AMD EPYC).", "Our DFT code, HSE06 single point with band energies (20 atoms, 36 k-points, bands at 3 k-points): 87 s on 16 vCPUs (AMD EPYC).", "Our DFT code, r²SCAN single point with band energies (20 atoms, 64 k-points, bands at 4 k-points): 14 s on 4 vCPUs (AMD EPYC).", "Our DFT code, r²SCAN DFPT Γ-point phonons, permittivity and Born charges with their ground state (20 atoms, 36 k-points, further k-points of its own for the field's response): 52 s on 16 vCPUs (AMD EPYC).", "pydefect, finite-size charge corrections, 22 runs: 2 to 5 s each on 4 vCPUs, summing to 54 s.", "Our DFT code, r²SCAN relaxation of a supercell's atoms, to compare its spins, 2 runs (80 atoms, 1 k-point): 3.4 min (3 steps) and 10 min (spin-polarised, 5 steps) on 4 vCPUs (Intel Xeon).", "Our DFT code, DD-RSH-CAM single point of a supercell, to compare its spins, 2 runs (80 atoms, 1 k-point): 4.4 min and 28 min (spin-polarised) on 4 vCPUs (Intel Xeon).", "Its runs, timed or not, include those on the perfect crystal, and the semilocal search for the defect's structures."]}}